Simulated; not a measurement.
{"formula": "YScTi2Ge2", "space_group": "P4mm", "property": "orbital make-up of the electronic states", "method": {"name": "r²SCAN, with Löwdin's projections of the states", "program": "our DFT code", "known_error": "In our tests on 61 crystals, our DFT code and VASP agreed within 0.05 eV on a centre and 1 point on a share nine times in ten, but another choice of orbitals often changes a share by 10 to 60% of itself, and typically moves a centre by 0.1 eV, or by 0.3 for an early metal's d and 0.7 for a metal's p."}, "notes": ["Our DFT code projects the states on free atoms' orbitals, made orthogonal by Löwdin's method, and our own script averages over energy, so counts and shares are approximate.", "A shell's centre is the mean energy of the middle 80% of its filled states, over all its element's atoms, and its marks are the means around their 10% and 90% points. Its count includes its share of the bonds, so a formally empty shell has one too.", "Energies are from the Fermi level, and states are counted down to −17 eV. A shell may have gaps between its marks, so its centre is a mean and needn't be a level. Weight in a distant band can pull a mark far out, and the centre too.", "Densities of states are of both spins, and are converged to about 5%, except beside narrow peaks and in dips. Those at the Fermi level are averaged over about 0.1 eV, so beside a steep edge they take in its tail.", "The rest of the states lies in shells that aren't named, such as most elements' outer s, or in no orbital, as between the atoms. Most metals' empty p shells aren't projected on, so their neighbours' counts and shares take in part of that weight.", "The d shells of Y and Sc are wide enough to take in part of the neighbours' states, so their weight in the filled states and at the Fermi level can be too high.", "The remaining notes are on the crystal's structure and ground state.", "r²SCAN can give a metal moments that are too large, or that the real one lacks, and can choose the wrong order."], "values": {"filled_shells": {"Y 4d": {"electrons_per_atom": 2.1, "centre_eV": -2.01, "lower_mark_eV": -6.6, "upper_mark_eV": -0.3}, "Sc 3d": {"electrons_per_atom": 1.8, "centre_eV": -1.46, "lower_mark_eV": -5.0, "upper_mark_eV": -0.2}, "Ti 3d": {"electrons_per_atom": 2.9, "centre_eV": -1.42, "lower_mark_eV": -3.7, "upper_mark_eV": -0.4}, "Ge 4s": {"electrons_per_atom": 1.4, "centre_eV": -8.69, "lower_mark_eV": -9.3, "upper_mark_eV": -7.0}, "Ge 4p": {"electrons_per_atom": 3.4, "centre_eV": -2.48, "lower_mark_eV": -4.0, "upper_mark_eV": -1.1}}, "states_at_the_fermi_level_per_eV_per_atom": 0.32, "mean_states_per_eV_per_atom_in_ranges_from_the_fermi_level": {"−1.5 to 0 eV": 0.76, "−0.3 to 0 eV": 0.49, "0 to 0.3 eV": 0.44, "0 to 1.5 eV": 0.73}, "shares_at_the_fermi_level_percent": {"Ti 3d": 43, "Sc 3d": 27, "Y 4d": 19, "Ge 4p": 5, "the rest": 6}, "states_at_the_fermi_level_per_eV_per_atom_of_its_element": {"Y 4d": 0.36, "Sc 3d": 0.51, "Ti 3d": 0.41, "Ge 4s": 0.002, "Ge 4p": 0.051}}, "structure": {"cell": {"a": 3.978, "c": 7.55}, "sites": [["Y", "1a", 0, 0, 0], ["Sc", "1b", 0.5, 0.5, 0.3071], ["Ti", "2c", 0.5, 0, 0.6427], ["Ge", "1a", 0, 0, 0.3944], ["Ge", "1b", 0.5, 0.5, 0.8931]], "relaxed_in": "r²SCAN", "starting_structure": "a calculated one from the Open Quantum Materials Database"}, "ground_state": {"method": "r²SCAN", "program": "our DFT code", "energy_above_hull_meV_per_atom": 13, "magnetic_order": "antiferromagnetic"}, "notes_on_the_results": {"notes": ["Within 1.5 eV of the Fermi level the density of states, per eV and atom and averaged over about 0.1 eV, is highest (1.53) at −0.90 eV. It stays above half of that from −1.08 to −0.38 eV. Within 1.5 eV of the Fermi level it is lowest (0.32) at the Fermi level."]}, "run_times": {"this_property": ["Our DFT code, r²SCAN single point with density of states (12 atoms, 243 k-points, 1,445-point k-mesh for the density of states, spin-polarised): 70 s on 16 vCPUs (AMD EPYC)."]}}